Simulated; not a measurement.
{"property": "capture of carriers at a defect's level", "host": "wurtzite AlN", "formula": "AlN", "space_group": "P6_3mc", "defect": "O on a site of N next to Y on a site of Al", "symbol": "O_N–Y_Al", "level": "(0/-1)", "method": "Every value is calculated by DFT, and not measured, in our plane-wave PAW DFT code. Each is under its method's name: the screened hybrid HSE06; DD-r²SCAN, which is r²SCAN with a share of 1/ε∞ = 0.236 of unscreened exact exchange; the middle-range hybrid HISS; or plain r²SCAN, whose gap is too narrow. The cell has 160 sites, on r²SCAN's lattice, with one mean-value k-point and smooth cutoffs centred on 510 eV (HSE06 and HISS) and 540 eV (DD-r²SCAN and r²SCAN). Each charge's start came from a search of many sites, shapes and spins in r²SCAN and HSE06, on an earlier build. HSE06 relaxed those starts. To find two states that a downhill path joins, one charge's structure is then given the other charge and relaxed. Each method relaxed both states at those spins, and followed each along the line through the minima, with closed shells kept unpolarised. Lower electronic states were searched for at both minima's structures, and not at the other points. The points take a looser SCF tolerance than the default, which moved a test's energy by under 0.2 meV. Where the carrier leaves its orbital on the defect, the difference of the two curves is extended as a straight line. Levels have Kumagai and Oba's correction (Phys. Rev. B 89, 195205), and count from that method's own band edges. The ions beyond the cell are added, as a second vibration that a point charge displaces, to the relaxation energies, Huang–Rhys factors, light, barriers and cross-sections. Cross-sections follow Alkauskas, Yan and Van de Walle (Phys. Rev. B 90, 075202), on each method's anharmonic curves. All take HSE06's electron–phonon coupling with the bands within 26 meV of the edge, uncorrected for the cell's charge, and a point charge's Sommerfeld factor at HSE06's harmonic mean mass. That analysis is by our own code. There is no spin–orbit coupling, dispersion term, vibrational entropy or narrowing of the gap by vibrations.", "lab_check": {"result": "This kind missed most of the marks that were set before it was compared with measurements. Only its levels passed. The figures are HSE06's, mostly for Si, Ge and GaN, and no gate oxide or silicon nitride was checked.", "levels": "Passed in HSE06 and DD-r²SCAN, and missed in the other two. 55 of 57 were found, and missed by 0.13 eV on average (10% of the gap), and by up to 0.67. DD-r²SCAN's missed by 0.13, HISS's by 0.18 and r²SCAN's by 0.28. Differences within a host missed by 0.14 eV, which is 90% of their mean size, though those over 0.2 eV had the right sign in 93% of pairs. The only three in oxides (Ga₂O₃ and ZnO) were all about 0.4 eV too shallow (34 to 71% of their depth). HSE06's gaps of GaN and AlN are 8% too narrow, and the other hybrids' 5 to 16% too wide. Oxides' gaps may be further off.", "relaxation_energies": "Missed. 20 were too large by 0.17 eV on average (53% of the measured mean), as an offset and not a factor, and the other hybrids' were larger still. In GaN about 0.07 eV of that comes from how the measured ones are defined. Changes within a host were good to 28%, and those over 0.1 eV had the right sign in 96% of pairs. Ten phonon energies were 37% too low, largely as they leave out the ions beyond the cell.", "light": "Missed. All 16 energies were too low, by 0.45 eV on average (17%; DD-r²SCAN's missed by 12% and HISS's by 11%) and by up to 1.3 in ZnO, though changes over 0.2 eV within a host all had the right sign. Ten widths in GaN were within 11% on average, but their order was unreliable.", "cross_sections": "Missed badly. 30 of 44 got a value. The 16 that release under three times their relaxation energy were off by a median factor of 10, and by up to 10⁵. The other 14 were off by a median factor of about 6,000, and by up to 10¹⁰ or more, nearly all too low, as were all 7 at attractive centres.", "barriers": "Missed. The cross-sections' own had a value for only 11, which missed by 0.02 eV on average, or as much as their size. Of the 16 classical barriers on the curves, 8 were under 0.1 eV, and the rest were 0.12 to 2.3 eV. So a high barrier or a small cross-section here doesn't show that the real capture is slow."}, "known_error": "A random sample, of 69 levels of 25 defects, was repeated in HSE06 in a cell about twice as large, at one k-point. In gaps over 2 eV the levels moved by 0.3% of the gap on average, the relaxation energies by 1.5% of their mean and the barriers by 5% of theirs. In narrower gaps those were 1.3%, 7% and 27%, the last mostly in a few cases. Cross-sections typically moved under twofold, but at worst by over 10⁵ (in Ge). By the later, fuller set of those repeats, about one in nine distances between the minima, and one in seven Huang–Rhys factors, moved by 10% or more. Searching 26 crossings in all coordinates changed their barriers by about 20% of their mean, and lowered 5 by over 0.1 eV. In a small cell, VASP's HSE06 repeated 172 sums of the two relaxation energies to 0.3% of their mean in the wider gaps, and to 0.5% in the narrower. In one more it ended in another electronic state, and was 55% higher. A barrier that rests on an extended curve is rough. Searching 61 defects again, with three times the random moves, found a lower state at 7 of their 183 stable charges (4%).", "definitions": "Q is the mass-weighted distance along the straight line from the higher charge's minimum (x = 0) to the lower's (x = 1). A charge's relaxation energy is its energy at the other's structure above its own minimum. Its phonon energy is from the cell's curvature along Q about that minimum, and its Huang–Rhys factor counts the phonons in its relaxation. A barrier on the curves is the least classical energy at which the two states meet, with the carrier at its band's edge. Tunnelling or a crossing off the line can make a real activation energy far lower, and a repulsive centre's field adds to it. Marcus's is (released − λ)²/4λ, for the mean relaxation energy λ, where the two are within twofold. A capture is inverted if it releases more than the final charge's relaxation energy. Light's energies are vertical ones, between the level and that band's edge. They're given where they lie in the gap and both charges keep the carrier on the defect, and don't show that it glows. A width is at half height, for a Gaussian. It takes one vibration along the line for all those in the cell, and so is narrower than they would give wherever soft and stiff ones both take part. A cross-section is for direct capture by many phonons alone, into one final structure, and is the coefficient over √(3kT/m), with the density-of-states mass. It leaves out capture through excited or hydrogen-like states, other vibrations, Auger capture and light, so a real one can be far larger. The carrier is taken to be in its band, though many oxides trap holes by themselves. A host's atom between the sites, with an empty site beside it, has sometimes just swung aside by about 1 Å, with its bonds whole. A small v is a vacancy.", "notes_with_values_in_HSE06_unless_they_name_another_method": ["Some of these results are doubtful; see the notes after them."], "band_gap_eV": {"HSE06": 5.59, "DD-r²SCAN": 6.65, "HISS": 6.62, "r²SCAN": 4.91}, "level_above_valence_band_eV": {"HSE06": 4.88, "DD-r²SCAN": 5.5, "HISS": 5.44, "r²SCAN": 4.46}, "distance_between_the_minima_u½Å": {"HSE06": 5.21, "DD-r²SCAN": 5.23, "HISS": 5.2, "r²SCAN": 5.23}, "longest_move_of_an_atom_Å": {"HSE06": 1.11, "DD-r²SCAN": 1.11, "HISS": 1.1, "r²SCAN": 1.11}, "part_of_each_relaxation_energy_from_ions_beyond_the_cell_eV": 0.2, "states": [{"charge": 0, "net_spin_μB": 1, "structure_in_HSE06": "One O lies 0.47 Å from a 4-fold site of N, with 3 Al at 1.81 to 1.97 Å and 1 Y at 2.23 Å. One Y lies on a 4-fold site of Al, with 4 N at 2.14 to 2.86 Å and 1 O at 2.23 Å. Those two atoms are 2.23 Å apart.", "relaxation_energy_eV": {"HSE06": 1.41, "DD-r²SCAN": 1.42, "HISS": 1.43, "r²SCAN": 1.43}, "phonon_energy_meV": {"HSE06": 45, "DD-r²SCAN": 45, "HISS": 44, "r²SCAN": 45}, "Huang_Rhys_factor": {"HSE06": 29.0, "DD-r²SCAN": 29.0, "HISS": 29.0, "r²SCAN": 29.0}}, {"charge": -1, "net_spin_μB": 0, "structure_in_HSE06": "One O lies between the sites, with 3 Al at 1.77 to 1.93 Å and 1 Y at 2.17 Å. One Y lies on a 4-fold site of Al, with 4 N at 2.16 to 2.88 Å and 1 O at 2.17 Å. A 4-fold site of N is empty, 1.14 Å from the O and 1.70 Å from the Y. Those two atoms are 2.17 Å apart.", "relaxation_energy_eV": {"HSE06": 1.44, "DD-r²SCAN": 1.56, "HISS": 1.65, "r²SCAN": 1.28}, "phonon_energy_meV": {"HSE06": 56, "DD-r²SCAN": 57, "HISS": 57, "r²SCAN": 56}, "Huang_Rhys_factor": {"HSE06": 24.0, "DD-r²SCAN": 25.0, "HISS": 27.0, "r²SCAN": 21.0}}], "electron_capture": {"reaction": "O_N–Y_Al(0) + e⁻ → O_N–Y_Al(-1)", "centre": "neutral", "energy_released_eV": {"HSE06": 0.71, "DD-r²SCAN": 1.14, "HISS": 1.17, "r²SCAN": 0.45}, "Marcus's_barrier_eV": {"HSE06": 0.09, "DD-r²SCAN": 0.02, "HISS": 0.02, "r²SCAN": 0.15}, "absorbed_light_that_frees_the_carrier_eV": {"HSE06": 2.12, "DD-r²SCAN": 2.56, "HISS": 2.6, "r²SCAN": 1.87}, "direct_multiphonon_cross_section_at_300_K_cm²": {"HSE06": 3.2e-20, "DD-r²SCAN": 5.8e-16, "HISS": 1.2e-16, "r²SCAN": 2.6e-22}, "its_range_among_the_hybrids_in_decades": 4.3, "in_HSE06": {"coupling_eV_per_u½Å": 0.08, "coupling_taken_at": "O_N–Y_Al(-1)", "Sommerfeld_factor_at_300_K": 1.0, "coefficient_at_300_K_cm³_per_s": 6.8e-13, "cross_section_cm²": {"150 K": "under 1e-24", "450 K": 3.6e-18}, "its_activation_energy_near_300_K_eV": 0.36}}, "hole_capture": {"reaction": "O_N–Y_Al(-1) + h⁺ → O_N–Y_Al(0)", "centre": "attractive", "energy_released_eV": {"HSE06": 4.88, "DD-r²SCAN": 5.5, "HISS": 5.44, "r²SCAN": 4.46}, "barrier_on_the_curves_eV": {"HSE06": "over 2.5", "DD-r²SCAN": "over 2.5", "HISS": "over 2.5", "r²SCAN": "over 2.5"}, "Marcus's_barrier_eV": {"HSE06": 2.1, "DD-r²SCAN": "over 2.5", "HISS": 2.48, "r²SCAN": 1.78}, "emitted_light_eV": {"HSE06": 3.47, "DD-r²SCAN": 4.09, "HISS": 4.02, "r²SCAN": 3.03}, "its_width_at_0_K_eV": {"HSE06": 0.45, "DD-r²SCAN": 0.45, "HISS": 0.46, "r²SCAN": 0.45}, "doubts_on_the_cross_section": "In HSE06 the capture releases over three times its relaxation energy, where one vibration gives far too little, and other routes usually take over. An attractive centre often captures much faster through its hydrogen-like states.", "direct_multiphonon_cross_section_at_300_K_cm²": {"HSE06": "under 1e-24", "DD-r²SCAN": "under 1e-24", "HISS": "under 1e-24", "r²SCAN": "under 1e-24"}, "in_HSE06": {"coupling_eV_per_u½Å": 0.012, "coupling_taken_at": "O_N–Y_Al(0)", "Sommerfeld_factor_at_300_K": 16.0}}, "agreement_between_methods": {"the_level_lies": {"in the gap's upper half": "HSE06, DD-r²SCAN, HISS and r²SCAN"}, "the_lower_barrier_on_the_curves_is": {"the electron's": "HSE06, DD-r²SCAN, HISS and r²SCAN"}, "the_electron's_capture_is": {"not inverted": "HSE06, DD-r²SCAN, HISS and r²SCAN"}, "the_hole's_capture_is": {"inverted": "HSE06, DD-r²SCAN, HISS and r²SCAN"}, "range_of_λ_among_the_hybrids_as_percent_of_its_mean": 8}, "atoms_in_HSE06": {"orbital_that_takes_the_carrier": "By Löwdin's projections at x = 0.5 and one k-point, which can make like atoms differ, it has 30% on Al3 (mostly p), 21% on Y1 (mostly d), 9% on O1 (mostly p) and 7% on N4 (mostly p), and 6% on the half of the atoms that is furthest from the defect.", "bonds_and_near_distances_that_change_most_Å_from_0_to_-1": ["Al4–O1 3.208 → 1.934", "Al3–O1 1.970 → 3.056", "Al4–N7 1.879 → 1.987", "Al2–O1 1.867 → 1.769", "N6–Al6 1.905 → 1.821", "N5–Al5 1.898 → 1.821"], "columns": "atom | place at x = 0, in Å from the defect's middle | move to x = 1, in Å | moments at x = 0 and 1, in μB | Bader charges likewise", "nearest_atoms": ["O1 | -0.06 -1.09 -0.22 | 0.07 0.07 1.10 | 0.06 0.00 | -1.78 -1.78", "Y1 | 0.06 1.09 0.22 | -0.05 -0.05 -0.05 | 0.24 0.00 | 1.84 1.88", "Al1 | -1.64 -1.67 0.43 | 0.03 0.04 0.11 | 0.01 0.00 | 2.49 2.48", "Al2 | 1.62 -1.63 0.39 | 0.02 0.01 0.14 | 0.03 0.00 | 2.49 2.48", "Al3 | 0.10 -0.65 -2.14 | -0.08 0.01 -0.02 | 0.14 0.00 | 2.27 1.37", "N1 | 1.80 2.25 -0.24 | -0.02 -0.06 -0.05 | 0.03 0.00 | -2.37 -2.36", "N2 | -1.74 2.18 -0.28 | -0.02 0.01 0.00 | 0.01 0.00 | -2.36 -2.36", "N3 | 0.02 1.15 2.46 | -0.01 0.01 0.01 | 0.01 0.00 | -2.38 -2.38", "N4 | -0.05 1.20 -2.63 | 0.06 0.05 -0.07 | 0.07 0.00 | -2.55 -2.50", "N5 | -1.54 -1.53 2.30 | -0.15 -0.08 0.15 | 0.00 0.00 | -2.48 -2.47", "N6 | 1.54 -1.53 2.27 | 0.17 -0.08 0.17 | 0.00 0.00 | -2.48 -2.46", "Al4 | 0.01 -0.64 2.95 | 0.00 -0.07 -0.16 | 0.00 0.00 | 2.48 2.50", "Al5 | -3.10 -0.62 2.90 | -0.05 0.00 0.05 | 0.00 0.00 | 2.48 2.48", "Al6 | 3.11 -0.62 2.88 | 0.06 0.00 0.06 | 0.00 0.00 | 2.48 2.49", "N7 | 0.01 -0.65 4.83 | 0.01 -0.01 -0.06 | 0.00 0.00 | -2.49 -2.48"]}, "curves_in_HSE06": {"columns": "x | Q in u½Å | the cell's energy in eV above its own minimum, of O_N–Y_Al(0) | of O_N–Y_Al(-1). Brackets mark a point that the curve leaves out, as one charge's electrons are changing their state there or before it, and a dash one that wasn't obtained.", "points": ["-0.45 | -2.36 | 2.670 | 3.884", "-0.36 | -1.89 | 1.457 | 2.715", "-0.26 | -1.36 | 0.642 | 1.926", "-0.18 | -0.91 | 0.250 | 1.537", "0.00 | 0.00 | 0.000 | 1.235", "0.10 | 0.52 | 0.050 | 1.209", "0.20 | 1.04 | 0.165 | 1.201", "0.30 | 1.56 | 0.296 | 1.162", "0.40 | 2.09 | 0.413 | 1.062", "0.50 | 2.61 | 0.507 | 0.897", "0.60 | 3.13 | 0.590 | 0.687", "0.70 | 3.65 | 0.679 | 0.458", "0.80 | 4.17 | 0.793 | 0.241", "0.90 | 4.69 | 0.957 | 0.072", "1.00 | 5.21 | 1.212 | 0.000", "1.15 | 5.98 | 1.913 | 0.252", "1.22 | 6.34 | 2.508 | 0.647", "1.30 | 6.76 | 3.537 | 1.466", "1.37 | 7.12 | 4.924 | 2.681"]}, "host_crystal": {"primitive_cell_Å": ["3.1071 0.0000 0.0000", "-1.5536 2.6908 0.0000", "0.0000 0.0000 4.9789"], "supercell_matrix": [[-4, 0, 0], [1, -2, 2], [2, 5, 0]], "nearest_image_Å": 12.4, "means_over_directions_in_r²SCAN": {"optical_permittivity": 4.24, "static_permittivity": 8.23, "mean_longitudinal_optical_phonon_meV": 113}, "masses_of_one_band_and_valley_in_HSE06": {"electron": {"density_of_states": 0.3, "harmonic_mean": 0.3}, "hole": {"density_of_states": 1.6, "harmonic_mean": 0.64}}}, "notes_on_the_results": {"notes_with_values_in_HSE06_unless_they_name_another_method": ["This O_N–Y_Al(0) lies 0.11 eV above the lowest that was found at that charge, and so is metastable. The level between the two charges' lowest states is at 4.99 eV from the valence band's edge.", "O_N–Y_Al(0) is never the lowest charge (a negative U), by at least 0.01 eV: +1 and -1 are equal at 5.00 eV from the valence band's edge.", "In O_N–Y_Al(-1), O has left its site.", "At the other charge's structure O_N–Y_Al(-1) has a lower electronic state than the one whose values are given: by 0.12 eV in DD-r²SCAN (net spin 0 μB), 0.12 eV in HISS (net spin 0 μB) and 0.05 eV in r²SCAN (net spin 0 μB).", "In HSE06, DD-r²SCAN, HISS and r²SCAN an atom moves by over 0.6 Å, so one straight vibration describes the change only roughly."]}, "run_times": ["HSE06 relaxation and search for lower electronic states in our DFT code, 4 runs (160 atoms): 21 to 32 s each on one H100.", "HSE06 in our DFT code: both charges' relaxations, the points of both curves, and the searches for lower electronic states (160 atoms): 181 s on one H100.", "HSE06 relaxation of the perfect supercell, and band edges in the primitive cell, in our DFT code (160 atoms): 10 s on one H200.", "HSE06 electron–phonon couplings with the band edges in our DFT code (160 atoms): 92 s on one H100.", "DD-r²SCAN in our DFT code: both charges' relaxations, the points of both curves, and the searches for lower electronic states (160 atoms): 235 s on one H100.", "DD-r²SCAN relaxation of the perfect supercell, and band edges in the primitive cell, in our DFT code (160 atoms): 15 s on one H200.", "HISS in our DFT code: both charges' relaxations, the points of both curves, and the searches for lower electronic states (160 atoms): 277 s on one H100.", "HISS relaxation of the perfect supercell, and band edges in the primitive cell, in our DFT code (160 atoms): 26 s on one H200.", "r²SCAN in our DFT code: both charges' relaxations, the points of both curves, and the searches for lower electronic states (160 atoms): 855 s on 32 vCPUs (AMD EPYC 9755).", "r²SCAN relaxation of the perfect supercell, and band edges in the primitive cell, in our DFT code (160 atoms): 20 s on one H200."]}